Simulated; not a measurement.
{"formula": "Y8As4P3S", "space_group": "R-3m", "property": "relaxed structure and formation energy", "method": {"name": "r²SCAN", "program": "dft", "known_error": "On compounds other than oxides and halides in our tests, it missed measured formation enthalpies by 0.06 eV per atom and volumes by 1.6% on average. Its competing phases and elements may have used any of our builds. Put on one zero, their energies agreed within 0.13 meV per atom in nine of ten, but about one magnetic run in fifty ended in another state."}, "notes": ["A learned potential took the relaxation's first steps, and DFT finished it. No distortion of lower symmetry was looked for, except any that an order of spins or orbitals brings, so the crystal may be unstable against one.", "The hull is built from a list of measured and predicted phases of these elements, in the same method. Most of those were relaxed by a learned potential and then loosely by DFT, which in a few left the potential's cell as it was.", "In our tests the cohesive energies of 22 transition metals missed by 0.4 eV per atom on average, and a compound carries its elements' errors in proportion.", "The states at the Fermi level are averaged over about 0.1 eV.", "A label such as Y1 counts that element's sites, in the structure's order.", "The formation energy is relative to hcp Y (ferromagnetic in r²SCAN, unlike the real metal; the moments lower that metal by about 40 meV per Y atom), black As (not its usual form), black P (measured enthalpies usually start from red P or else from white P, which lies higher) and orthorhombic S₈.", "Our list of phases has no other structure of this formula, so none was compared."], "values": {"formation_energy_eV_per_atom": -1.926, "energy_above_hull_meV_per_atom": 4, "cohesive_energy_eV_per_atom": 5.52, "band_gap_eV": 0.0, "states_at_fermi_level_per_eV_per_atom": 0.14, "unenhanced_sommerfeld_coefficient_mJ_per_K2_per_mol_of_atoms": 0.32, "density_g_per_cm3": 5.0, "volume_Å3_per_atom": 23.57, "magnetic_order": "none", "dimensions_of_bonding": 3, "is_polar": false, "nearest_neighbours_Å": {"Y–P": 2.84, "Y–As": 2.86, "Y–S": 2.87}, "neighbours": {"Y1": "3 P at 2.84 Å and 3 As at 2.89 Å [YP₃As₃ octahedron]", "Y2": "2 P at 2.84 Å, 3 As (1 at 2.86 and 2 at 2.89 Å) and 1 S at 2.87 Å [YP₂As₃S octahedron]", "As1": "6 Y at 2.86 Å", "As2": "6 Y at 2.89 Å", "P": "6 Y at 2.84 Å", "S": "6 Y at 2.87 Å"}, "shortest_distances_of_other_pairs_Å": {"Y–Y": 3.99}, "lowest_mixture_of_other_formulas": [{"formula": "Y5P4S", "space_group": "I4/m", "share_of_atoms": 0.469, "formation_energy_eV_per_atom": -2.014, "structure_is_from": "Alexandria"}, {"formula": "YAs", "space_group": "Fm-3m", "share_of_atoms": 0.344, "formation_energy_eV_per_atom": -1.816, "structure_is_from": "the Materials Project"}, {"formula": "Y6As5S", "space_group": "C2/m", "share_of_atoms": 0.188, "formation_energy_eV_per_atom": -1.928, "structure_is_from": "Alexandria"}], "energy_above_that_mixture_meV_per_atom": 4}, "structure": {"cell": {"a": 8.11, "c": 19.86}, "sites": [["Y", "6c", 0, 0, 0.248], ["Y", "18h", 0.1649, 0.8351, 0.0846], ["As", "3a", 0, 0, 0], ["As", "9e", 0.5, 0, 0], ["P", "9d", 0.5, 0, 0.5], ["S", "3b", 0, 0, 0.5]], "relaxed_in": "r²SCAN", "before_relaxation": {"source": "a calculated one from the Alexandria database", "space_group": "R-3m", "cell": {"a": 8.118, "c": 19.89}, "sites": [["Y", "6c", 0, 0, 0.2477], ["Y", "18h", 0.1649, 0.8351, 0.0849], ["As", "3a", 0, 0, 0], ["As", "9e", 0.5, 0, 0], ["P", "9d", 0.5, 0, 0.5], ["S", "3b", 0, 0, 0.5]]}}, "notes_on_the_results": {"notes": ["Through its 3 As and 3 P, Y1 shares edges with 12 Y, and corners with 6 Y (Y–P/As–Y 180°). Through its 3 As, 2 P and 1 S, Y2 shares edges with 12 Y, and corners with 6 Y (Y–P/As/S–Y 180°).", "No lower state came from starting with parallel spins."]}, "run_times": {"relaxation_and_ground_state": ["The learned potential PET-MAD, first guess at the structure, which DFT may not use (16 atoms): 10 s on 4 vCPUs (AMD EPYC).", "r²SCAN single point, 2 runs (16 atoms): 10 s (3×3×3 k-mesh, spin-polarised) and 12 s (108 k-points, light settings) on 4 vCPUs (AMD EPYC).", "r²SCAN single point, 3 runs (16 atoms): from 6 s (108 k-points, spin-polarised, light settings) to 17 s (8×8×8 k-mesh) on 16 vCPUs (AMD EPYC), summing to 31 s.", "r²SCAN relaxation (16 atoms, 5×5×5 k-mesh, 4 steps): 10 s on 16 vCPUs (AMD EPYC).", "r²SCAN single point with band energies (16 atoms, 5×5×5 k-mesh, bands at 65 k-points): 11 s on 16 vCPUs (AMD EPYC).", "Together these used 16 vCPU-minutes."]}}